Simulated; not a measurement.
{"formula": "CaIrGaAl3", "space_group": "Pmma", "property": "Mössbauer parameters", "of": {"nucleus": "193Ir"}, "method": {"name": "r²SCAN", "program": "dft", "known_error": "These runs use's own PAW data, which differ from the ground state's."}, "notes": ["Spin–orbit coupling is left out, which can move the gradients at and beside Ir. In our tests it moved some heavy elements' by next to nothing, and Bi's in Bi₂Se₃ by over half."], "structure": {"cell": {"a": 7.809, "b": 4.068, "c": 6.961}, "sites": [["Ca", "2e", 0.25, 0, 0.383], ["Ir", "2e", 0.25, 0, 0.8058], ["Ga", "2f", 0.25, 0.5, 0.0633], ["Al", "2a", 0, 0, 0], ["Al", "4j", 0.0696, 0.5, 0.6988]], "relaxed_in": "r²SCAN", "starting_structure": "a calculated one from the Open Quantum Materials Database"}, "values": {"sites": {"Ir": {"isomer_shift_mm_per_s": 0.83, "quadrupole_splitting_mm_per_s": 1.11, "Vzz_1e21_V_per_m2": 6.86, "asymmetry": 0.53, "Vzz_axis": "along c"}}}, "ground_state": {"method": "r²SCAN", "program": "dft", "energy_above_hull_meV_per_atom": 95, "magnetic_order": "none"}, "notes_on_the_results": {"notes": ["The parameters are for atoms at rest. Velocities are for the γ ray of 73 keV. The splitting has the sign of eQVzz, for the ground level's tabulated quadrupole moment Q of +751 mb (Stone, IAEA, INDC(NDS)-0833, 2021).", "By Löwdin's projections in the DFT code, Ir's d orbitals hold 8.21 electrons, and dxy + dx²−y² − (dxz + dyz)/2 − dz² is −0.05, with z along the axis of Vzz. These counts move charge from anions to cations, so they compare only between sites with like neighbours, and to about 0.03 electron. A positive imbalance makes Vzz more positive, but uneven p orbitals, which aren't counted, often outweigh it.", "The isomer shift is against Ir metal, from the density at the nucleus by a straight line that is fitted to the measured shifts of 7 sites. So few sites make the known error itself unsure, and five of them are complex ions, which we calculated in salts of our own choice."]}, "run_times": {"this_property": ["r²SCAN single point with electric field gradients (12 atoms, 840 k-points): 44 s on 4 vCPUs (Intel Xeon).", "r²SCAN single point with electric field gradients on a coarser k-mesh as a check (12 atoms, 420 k-points): 37 s on 4 vCPUs (Intel Xeon).", "r²SCAN single point (12 atoms, 400 k-points): 44 s on 4 vCPUs (Intel Xeon).", "Together these used 8.3 vCPU-minutes."]}}